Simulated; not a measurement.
{"formula": "KIn2PuI6", "space_group": "R3", "property": "effective masses", "method": {"name": "r²SCAN+rVV10 without spin–orbit coupling or phonons, as the bare bands' conductivity masses, averaged over each edge's carriers at 300 K", "program": "The DFT code and BoltzTraP2 26.3.1", "known_error": "We have no test on magnets or on bands as narrow as its electrons', whose masses depend strongly on the functional, and whose real carriers often hop as small polarons."}, "notes": ["A carrier's mass is the harmonic mean over directions.", "The distance to the next band is the least at one k-point, among the states within 0.1 eV of the edge.", "The masses are averaged over magnetic domains.", "A density-of-states mass is that of one band with both spins which would hold as many carriers.", "The moments are held in their order, which a real crystal may have lost at 300 K. Another order, even of nearly the same energy, can halve or double a heavy mass.", "Values are capped at 50 mₑ. A heavier mass is only rough, and the interpolation's noise can make it far too light.", "In reality an actinide's 5f bands are much changed by spin–orbit coupling and by correlation, which are left out, so the figures for any edge that is made of them are only a rough guide.", "Coordinates of k are in the reciprocal axes of the conventional cell.", "The remaining notes are on the crystal's structure and ground state.", "A partly filled 5f shell has several states in r²SCAN, and a calculation can end in one that is up to 0.1 eV per atom above the lowest, with another gap and another ranking of the magnetic orders.", "r²SCAN puts the filled 5f levels of plutonium too high and the empty ones too low, so the real gap may be much wider than r²SCAN's, as it was by 1.5 to 2 eV in our tests of three dioxides.", "r²SCAN+rVV10 can choose the wrong magnetic order, or give one to a crystal that really has none."], "caution": "Some of these results are doubtful; see the notes after them.", "values": {"electron_mass_mₑ": "over 50", "electron_masses_by_direction_mₑ": {"in the ab plane": "over 50", "along c": "over 50"}, "electron_density_of_states_mass_mₑ": 16, "effective_density_of_conduction_states_at_300_K_per_cm3": 1.6e+21, "conduction_bottom_at": "zone-boundary point k = (0.5, 0, 0.5)", "distance_to_the_next_conduction_band_of_its_spin_eV": 0.01, "distance_to_the_conduction_bottom_of_the_other_spin_eV": 1.7, "hole_mass_mₑ": 1.0, "hole_masses_by_direction_mₑ": {"in the ab plane": 0.87, "along c": 1.6}, "hole_density_of_states_mass_mₑ": 0.63, "effective_density_of_valence_states_at_300_K_per_cm3": 1.3e+19, "valence_top_at": "Γ", "distance_to_the_next_valence_band_of_its_spin_eV": 0.15, "distance_to_the_valence_top_of_the_other_spin_eV": 0.15}, "structure": {"cell": {"a": 8.611, "c": 21.22}, "sites": [["K", "3a", 0, 0, 0], ["In", "3a", 0, 0, 0.2035], ["In", "3a", 0, 0, 0.7215], ["Pu", "3a", 0, 0, 0.5153], ["I", "9b", 0.0597, 0.3436, 0.1033], ["I", "9b", 0.0552, 0.674, 0.2741]], "relaxed_in": "r²SCAN+rVV10", "starting_structure": "a calculated one from the Alexandria database"}, "ground_state": {"method": "r²SCAN+rVV10", "program": "dft", "energy_above_hull_meV_per_atom": 61, "magnetic_order": "ferromagnetic", "kind_of_order_is_decided_in_this_method": false}, "notes_on_the_results": {"notes": ["Electrons, whose edge lies at the zone-boundary point k = (0.5, 0, 0.5): 79 mₑ in the ab plane and 64 along c, with a harmonic mean of 73. Their density-of-states mass, that of one band with both spins which would hold as many carriers as all their valleys do, is 15.7 mₑ. At the edge's own wavevector, the next band of its spin lies 0.05 eV higher. Among the states within 0.1 eV of the edge, that vertical distance falls to about 0.01 eV. The other spin's edge lies about 1.70 eV higher.", "The gap of these bands, 0.79 eV, is well under HSE06's, 1.96, so their edges may be other states than the real ones, or have other shapes.", "The remaining notes are on the crystal's structure and ground state.", "The ground state's moments on plutonium are the spins alone, without the orbital moments that spin–orbit coupling brings. The real moments on plutonium, and their order, may be quite different, or they may vanish.", "The magnetic order is undecided, since the lowest states are too close to rank with confidence.", "The gap depends on the order: in r²SCAN+rVV10 and on the same k-points, another state, with opposed spins and no net moment, has a gap that is 0.07 eV wider.", "A distortion to a lower symmetry shifts atoms by up to 0.02 Å, which is averaged out in the structure that is given."]}, "run_times": {"this_property": ["r²SCAN+rVV10 single point with band energies, 5 runs (10 atoms, 108 k-points, spin-polarised): from 16 min to 25 min (both of those: bands at 320 k-points) on 16 vCPUs (Intel Xeon), summing to 97 min.", "BoltzTraP2, band interpolation and Boltzmann transport (10 atoms, 6 bands, 493 irreducible k-points): 6 s on 4 vCPUs (Intel Xeon).", "Together these used 26 vCPU-hours."]}}